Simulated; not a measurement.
{"formula": "Fe3Ni3B2", "space_group": "P2_1", "property": "electric field gradients and quadrupole couplings", "method": {"name": "r²SCAN", "program": "our DFT code", "known_error": "In our tests on 74 crystals, none a known magnet or with a U, 83 quadrupole couplings lay typically 10% from the measured ones, but small ones can be far off, and in four salts with nearly degenerate d orbitals Fe's Mössbauer splittings were mostly 1.6 to 3 times too large."}, "notes": ["The gradients are for atoms at rest. Vzz is the tensor's principal value of largest size. A coupling is the size of eQVzz/h, for the isotope's tabulated quadrupole moment Q (Stone, IAEA, INDC(NDS)-0833, 2021). A site's number counts its element's sites in the structure's order.", "The gradients are those of the magnetic state, whose order, uneven filling of the orbitals or slight distortion can give a site a gradient or an asymmetry that the structure's symmetry forbids. Where it makes a site's atoms differ, the largest is given. An NQR line leaves out the hyperfine field of that order, which would split it.", "The remaining notes are on the crystal's structure and ground state.", "r²SCAN puts the magnetic metals Cr, Fe and Co too low in energy beside many of their compounds, so one that has been made can seem unstable, most of all where that element is among its competing phases.", "r²SCAN can give a metal moments that are too large, or that the real one lacks, and can choose the wrong order."], "caution": "Some of these results are doubtful; see the notes after them.", "structure": {"cell": {"a": 4.454, "b": 5.247, "c": 6.586, "beta": 89.71}, "sites": [["Fe", "2a", 0.0979, 0.0015, 0.1897], ["Fe", "2a", 0.0991, 0, 0.812], ["Fe", "2a", 0.4003, 0.3575, 0.306], ["Ni", "2a", 0.1195, 0.7043, 0.4973], ["Ni", "2a", 0.3836, 0.654, 0.003], ["Ni", "2a", 0.4053, 0.3643, 0.6832], ["B", "2a", 0.205, 0.3059, 0.9946], ["B", "2a", 0.2995, 0.0582, 0.506]], "relaxed_in": "r²SCAN", "starting_structure": "a calculated one from the Materials Project"}, "values": {"sites": {"Fe1": {"Vzz_1e21_V_per_m2": 5.06, "asymmetry": 0.98}, "Fe2": {"Vzz_1e21_V_per_m2": 4.06, "asymmetry": 0.79}, "Fe3": {"Vzz_1e21_V_per_m2": -3.87, "asymmetry": 0.48}, "Ni1": {"Vzz_1e21_V_per_m2": 2.29, "asymmetry": 0.45, "isotope": "61Ni", "quadrupole_coupling_size_MHz": 8.95, "highest_NQR_line_MHz": 4.62}, "Ni2": {"Vzz_1e21_V_per_m2": -1.88, "asymmetry": 0.81, "isotope": "61Ni", "quadrupole_coupling_size_MHz": 7.37, "highest_NQR_line_MHz": 4.07}, "Ni3": {"Vzz_1e21_V_per_m2": 0.9, "asymmetry": 0.78, "isotope": "61Ni", "quadrupole_coupling_size_MHz": 3.54, "highest_NQR_line_MHz": 1.94}, "B1": {"Vzz_1e21_V_per_m2": -0.38, "asymmetry": 0.85, "Vzz_axis": "at 40° to its shortest bond (to Ni)", "isotope": "11B", "quadrupole_coupling_size_MHz": 0.369, "highest_NQR_line_MHz": 0.206}, "B2": {"Vzz_1e21_V_per_m2": 0.38, "asymmetry": 0.54, "Vzz_axis": "at 42° to its shortest bond (to Ni)", "isotope": "11B", "quadrupole_coupling_size_MHz": 0.378, "highest_NQR_line_MHz": 0.198}}}, "ground_state": {"method": "r²SCAN", "program": "our DFT code", "energy_above_hull_meV_per_atom": 66, "magnetic_order": "ferromagnetic"}, "notes_on_the_results": {"notes": ["By Löwdin's projections, B1's p orbital along the axis of Vzz holds 1.01 electrons, and the two across it 1.00 each on average; B2's p orbital along the axis of Vzz holds 0.97 electrons, and the two across it 1.01 each on average. These counts move charge from anions to cations, so they compare only between sites with like neighbours, and to about 0.03 electron. In our tests an imbalance of under 0.2 electron followed the gradient poorly.", "The gradient at Ni1, Ni2 and Ni3 is less sure than the known error says. In our repeats of gradients over 0.3 × 10²¹ V/m² that passed our other checks, our DFT code's and VASP's sizes differed by over a quarter at 17 of 48 sites of Ni and 12 of 44 of Ir, against 4% of all others.", "At Fe1, Fe2, Fe3, Ni1, Ni2 and Ni3, a coarser mesh of k-points may change the gradient by up to a quarter, or by 0.04 × 10²¹ V/m² where it is small.", "Where the asymmetry is near 1, Vzz's sign and axis say little."]}, "run_times": {"this_property": ["Our DFT code, r²SCAN single point with electric field gradients, 2 runs (16 atoms, spin-polarised): 2.9 min (560 k-points) and 7.1 min (1,176 k-points) on 16 vCPUs (Intel Xeon).", "Our DFT code, r²SCAN single point (16 atoms, 560 k-points, spin-polarised): 5.2 min on 16 vCPUs (Intel Xeon).", "Together these used 4.0 vCPU-hours."]}}